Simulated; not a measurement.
{"formula": "Cu3AsSe4", "space_group": "I-42m", "property": "vacancy", "of": {"defect": "Cu vacancy", "site": ["Cu", "2a", 0, 0, 0], "charge": 0}, "method": {"name": "r²SCAN supercell, relaxed in a fixed cell", "program": "dft", "known_error": "In 25 pure metals the vacancy's energy was 0.3 eV from the measured one on average and up to 1.1 eV off; no alloy or metallic compound was checked, and of magnetic compounds only two oxides, whose O vacancies were 0.3 and 0.9 eV too high."}, "notes": ["It is in a supercell of 48 atoms that repeats every 10.4 Å.", "In the compound the chemical potential of Cu is at most its element's, and wherever it is lower, the vacancy costs less by as much.", "An element's sites are numbered in the order in which the structure lists them.", "The remaining notes are on the crystal's structure and ground state.", "r²SCAN puts Cu's and Ag's filled d levels too high, so such a compound's gap is typically 0.6 to 1.1 eV too narrow, and can close."], "caution": "The crystal's structure or ground state is in some doubt; see the notes after the results.", "structure": {"cell": {"a": 5.566, "c": 11.049}, "sites": [["Cu", "2a", 0, 0, 0], ["Cu", "4d", 0, 0.5, 0.25], ["As", "2b", 0, 0, 0.5], ["Se", "8i", 0.2462, 0.2462, 0.1289]], "relaxed_in": "r²SCAN", "starting_structure": "a calculated one from the Materials Project"}, "values": {"formation_energy_with_its_atom_put_in_its_element_eV": 0.42, "the_same_with_no_atom_moved_eV": 0.6, "element_as": "fcc Cu (space group Fm-3m)", "change_of_net_moment_muB": 0.0}, "ground_state": {"method": "r²SCAN", "program": "dft", "energy_above_hull_meV_per_atom": 0, "magnetic_order": "none"}, "notes_on_the_results": {"notes": ["Of the sites that DFT relaxed, the cheapest is Cu1.", "Relaxing moves the nearest atoms: 4 Se by 0.03 Å inwards on average.", "A learned potential (PET-OMat) gave DFT its first guesses, and found no other low minimum by pushing the atoms around this vacancy. Also relaxed: Cu2, 0.02 eV higher (its largest move is Se's 0.17 Å).", "The remaining notes are on the crystal's structure and ground state.", "Learned potentials relaxed some other structures of this formula and put them higher, and DFT didn't calculate them, so one may still be lower."]}, "run_times": {"this_property": ["The learned potential PET-OMat, relaxations of a supercell with a vacancy (47 atoms, 2 defect positions): 26 s on 16 vCPUs (Intel Xeon).", "r²SCAN relaxation in a fixed cell, 3 runs (3×3×3 k-mesh): from 2.0 min (48 atoms, 4 steps) to 3.3 min (47 atoms, 5 steps) on 16 vCPUs (AMD EPYC), summing to 7.9 min.", "r²SCAN single point, 9 runs: from 56 s (8 atoms, 1,050 k-points) to 7.4 min (47 atoms, 175 k-points) on 16 vCPUs (AMD EPYC), summing to 27 min.", "r²SCAN single point (8 atoms, 162 k-points): 50 s on 4 vCPUs (Intel Xeon Platinum 8488C).", "Together these used 9.3 vCPU-hours.", "Its runs, timed or not, include those on the perfect crystal, but not any shared ones behind its element's energy."]}}